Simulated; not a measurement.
{"formula": "HgBeS2", "space_group": "Cm", "property": "electric field gradients and quadrupole couplings", "method": {"name": "r²SCAN", "program": "dft", "known_error": "These runs use's own PAW data, which differ from the ground state's."}, "notes": ["The gradients are for atoms at rest. Vzz is the tensor's principal value of largest size. A coupling is the size of eQVzz/h, for the isotope's tabulated quadrupole moment Q (Stone, IAEA, INDC(NDS)-0833, 2021). A site's number counts its element's sites in the structure's order.", "Spin–orbit coupling is left out, which can move the gradients at and beside Hg. In our tests it moved some heavy elements' by next to nothing, and Bi's in Bi₂Se₃ by over half.", "The remaining notes are on the crystal's structure and ground state.", "The gap in r²SCAN is typically 20 to 30% too narrow, by our tests."], "caution": "Some of these results are doubtful; see the notes after them.", "values": {"sites": {"Hg1": {"Vzz_1e21_V_per_m2": -14.1, "asymmetry": 0.71, "Vzz_axis": "along c", "isotope": "201Hg", "quadrupole_coupling_size_MHz": 132, "highest_NQR_line_MHz": 71.6}, "Hg2": {"Vzz_1e21_V_per_m2": -14.3, "asymmetry": 0.39, "Vzz_axis": "at 41° to its shortest bond (to S)", "isotope": "201Hg", "quadrupole_coupling_size_MHz": 134, "highest_NQR_line_MHz": 68.7}, "Be1": {"Vzz_1e21_V_per_m2": -0.134, "asymmetry": 0.21, "isotope": "9Be", "quadrupole_coupling_size_MHz": 0.171, "highest_NQR_line_MHz": 0.086}, "Be2": {"Vzz_1e21_V_per_m2": 0.125, "asymmetry": 0.81, "isotope": "9Be", "quadrupole_coupling_size_MHz": 0.16, "highest_NQR_line_MHz": 0.088}, "S1": {"Vzz_1e21_V_per_m2": 2.92, "asymmetry": 0.56, "isotope": "33S", "quadrupole_coupling_size_MHz": 4.9, "highest_NQR_line_MHz": 2.57}, "S2": {"Vzz_1e21_V_per_m2": 3.66, "asymmetry": 0.64, "isotope": "33S", "quadrupole_coupling_size_MHz": 6.14, "highest_NQR_line_MHz": 3.27}, "S3": {"Vzz_1e21_V_per_m2": 3.22, "asymmetry": 0.03, "isotope": "33S", "quadrupole_coupling_size_MHz": 5.4, "highest_NQR_line_MHz": 2.7}, "S4": {"Vzz_1e21_V_per_m2": 4.99, "asymmetry": 0.36, "isotope": "33S", "quadrupole_coupling_size_MHz": 8.37, "highest_NQR_line_MHz": 4.27}}}, "structure": {"cell": {"a": 12.43, "b": 3.705, "c": 6.781, "beta": 98.11}, "sites": [["Hg", "2a", 0, 0, 0], ["Hg", "2a", 0.2387, 0, 0.713], ["Be", "2a", 0.4894, 0, 0.4629], ["Be", "2a", 0.7501, 0, 0.2336], ["S", "2a", 0.2088, 0, 0.075], ["S", "2a", 0.4451, 0, 0.7473], ["S", "2a", 0.66, 0, 0.4761], ["S", "2a", 0.9224, 0, 0.3217]], "relaxed_in": "r²SCAN", "starting_structure": "a calculated one from the Alexandria database"}, "ground_state": {"method": "r²SCAN", "program": "dft", "energy_above_hull_meV_per_atom": 78, "magnetic_order": "none"}, "notes_on_the_results": {"notes": ["We haven't compared a gradient at Hg1 and Hg2 with measurement, so the known error doesn't cover it.", "Where the asymmetry is near 1, Vzz's sign and axis say little."]}, "run_times": {"this_property": ["r²SCAN single point with electric field gradients (8 atoms, 270 k-points): 35 s on 4 vCPUs (Intel Xeon)."]}}